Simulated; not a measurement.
{"formula": "(C8H6O4)(C4H4N2)", "space_group": "P-1", "property": "effective masses", "method": {"name": "r²SCAN+rVV10 without spin–orbit coupling or phonons, as the bare bands' conductivity masses, averaged over each edge's carriers at 300 K", "program": "The DFT code and BoltzTraP2 26.3.1", "known_error": "We have no test on crystals of molecules or on bands as narrow as its electrons', whose masses depend strongly on the functional, and whose real carriers often hop as small polarons."}, "notes": ["A carrier's mass is the harmonic mean over directions.", "The distance to the next band is the least at one k-point, among the states within 0.1 eV of the edge.", "Values are capped at 50 mₑ. A heavier mass is only rough, and the interpolation's noise can make it far too light.", "Coordinates of k are in the reciprocal axes of the conventional cell.", "The remaining notes are on the crystal's structure and ground state.", "In a crystal of molecules, the gap in r²SCAN+rVV10 was typically 35 to 45% narrower than by G₀W₀ in our tests."], "caution": "Some of these results are doubtful; see the notes after them.", "structure": {"cell": {"a": 3.663, "b": 6.224, "c": 11.241, "alpha": 84.39, "beta": 89.61, "gamma": 85.34}, "sites": [["C", "2i", 0.099, 0.2987, 0.474], ["C", "2i", 0.0523, 0.1413, 0.8987], ["C", "2i", 0.1216, 0.7816, 1.0025], ["C", "2i", 0.0952, 0.6634, 0.4226], ["C", "2i", 0.1734, 0.9225, 0.9004], ["C", "2i", 0.3574, 0.8448, 0.7926], ["H", "2i", 0.1857, 0.1368, 0.4519], ["H", "2i", 0.1, 0.2504, 0.8201], ["H", "2i", 0.2202, 0.6128, 1.0045], ["H", "2i", 0.1753, 0.7954, 0.3605], ["H", "2i", 0.4127, 0.4027, 0.2747], ["O", "2i", 0.4099, 0.9651, 0.7023], ["O", "2i", 0.4583, 0.6348, 0.8025], ["N", "2i", 0.193, 0.4618, 0.3971]], "relaxed_in": "r²SCAN+rVV10", "starting_structure": "a measured one from the Crystallography Open Database"}, "values": {"electron_mass_mₑ": 8.6, "electron_masses_by_direction_mₑ": {"at 18° from [1−1−1]": 5.3, "at 4° from [110]": 11, "at 26° from [1−11]": 14}, "electron_density_of_states_mass_mₑ": 8.0, "effective_density_of_conduction_states_at_300_K_per_cm3": 5.6e+20, "conduction_bottom_at": "Γ", "distance_to_the_next_conduction_band_eV": 0.04, "hole_mass_mₑ": 2.2, "hole_masses_by_direction_mₑ": {"along a": 0.81, "at 3° from b": 9.4, "normal to the ab plane": "over 50"}, "hole_density_of_states_mass_mₑ": 4.3, "effective_density_of_valence_states_at_300_K_per_cm3": 2.2e+20, "valence_top_at": "zone-boundary point k = (0, 0.5, 0.5)", "distance_to_the_next_valence_band_eV": 0.43}, "ground_state": {"method": "r²SCAN+rVV10", "program": "dft", "energy_above_hull_meV_per_atom": 216, "magnetic_order": "none"}, "notes_on_the_results": {"notes": ["Holes, whose edge lies at the zone-boundary point k = (0, 0.5, 0.5): 0.81 mₑ along a, 9.41 at 3° from b and 7200 normal to the ab plane, with a harmonic mean of 2.24. Their density-of-states mass, with all bands and valleys, is 4.25 mₑ. At the edge's own wavevector, the next band lies 0.64 eV lower. Among the states within 0.1 eV of the edge, that vertical distance falls to about 0.43 eV.", "HSE06 puts the conduction bottom at zone-boundary point k = (0.5, 0.5, 0.5), so the electrons' masses may differ from these.", "The remaining notes are on the crystal's structure and ground state.", "Its volume ends 8% smaller than in the measured structure from which it began. The calculation leaves out thermal and zero-point expansion.", "Another structure of this formula, a measured one (COD 8000567) in space group P-1 too, made of separate C₆H₅O₂N molecules, lies 5 meV per atom below the crystal."]}, "run_times": {"this_property": ["r²SCAN+rVV10 single point with band energies, 5 runs (28 atoms, 36 k-points): from 12 s to 21 s (both of those: bands at 320 k-points) on 16 vCPUs, summing to 77 s.", "BoltzTraP2, band interpolation and Boltzmann transport (28 atoms, 3 bands, 633 irreducible k-points): 8 s on 4 vCPUs (Intel Xeon).", "Together these used 21 vCPU-minutes."]}}